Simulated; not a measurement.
{"formula": "La2Se3", "space_group": "R-3c", "property": "Bader charges", "method": {"name": "r²SCAN+rVV10, with Bader's analysis of the density", "program": "our DFT code", "known_error": "In our tests on over 100 crystals, our DFT code's and VASP's mean charges of an element differed by 0.01 e in the median, and by about 0.3 e at most, in perchlorates, where our DFT code's match a calculation with all the electrons."}, "notes": ["A Bader charge is not an oxidation state: in a salt it's usually smaller, and in an alloy it also counts how the atoms share the space.", "Our own script averages the atoms' charges, and gives any maximum of the density on a bond between two like atoms of a non-metal or metalloid to those atoms.", "The remaining notes are on the crystal's structure and ground state.", "The gap in r²SCAN+rVV10 is typically 20 to 30% too narrow, by our tests."], "caution": "The crystal's structure or ground state is in some doubt; see the notes after the results.", "values": {"mean_charges_e": {"La": 1.89, "Se": -1.26}, "mean_basin_volumes_Å3": {"La": 23.0, "Se": 39.9}}, "structure": {"cell": {"a": 7.622, "c": 19.794}, "sites": [["La", "12c", 0, 0, 0.1457], ["Se", "18e", 0.2946, 0, 0.25]], "relaxed_in": "r²SCAN+rVV10", "starting_structure": "a calculated one from the Alexandria database"}, "ground_state": {"method": "r²SCAN+rVV10", "program": "our DFT code", "energy_above_hull_meV_per_atom": 110, "magnetic_order": "none"}, "notes_on_the_results": {"notes": ["The remaining notes are on the crystal's structure and ground state.", "The crystal lies 110 meV per atom above another structure of this formula, one built by analogy with a form of Pm₂Se₃, in space group Pnma."]}, "run_times": {"this_property": ["Our DFT code, r²SCAN+rVV10 single point with Bader charges (10 atoms, 5×5×5 k-mesh): 51 s on 4 vCPUs (Intel Xeon)."]}}